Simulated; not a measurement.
{"formula": "Bi2TeSe2", "space_group": "R-3m", "property": "point defect", "of": {"defect": "Te vacancy"}, "method": {"name": "r²SCAN+rVV10 supercell at one k-point, searched from several starting structures in PBEsol, corrected for its size, and set against HSE06's band edges", "program": "VASP 6.6.1, with our DFT code for the band edges and the permittivity, and pydefect 0.10.1 for the correction", "known_error": "Seven anion vacancies' levels were 0.6 eV from measured ones on average; formation energies were 0.5 eV off for Schottky and Frenkel pairs, nearly all in halides, and a like calculation of neutral oxygen vacancies was 0.8 eV off."}, "notes": ["Charges from +2 to 0 were calculated, in a supercell of 50 atoms whose images lie 11.2 Å apart. There, at one mean-value k-point, away from Γ, VASP relaxed seven defect structures with PBEsol, and then, with r²SCAN+rVV10, the best at each charge that the defect held. A relaxation stops, often at its first step in the second functional, once it is predicted to gain under 4 meV more in the first or 8 meV in the second, and that gain is counted. One that runs out of steps may have up to 50 meV left. The size correction (after Kumagai and Oba) uses a static permittivity of 16 to 104 by axis.", "The remaining notes are on the crystal's structure and ground state.", "The ground state's two gaps alone don't show whether spin–orbit coupling has inverted the bands.", "Without spin–orbit coupling, the gap in r²SCAN+rVV10 of a compound of Pb, Bi or Po can be far wider than the real one, as it is in PbTe and Bi₂Te₃.", "With spin–orbit coupling a gap in r²SCAN+rVV10 is usually too narrow, unless the bands are inverted, so it needn't be nearer the real one than the gap without."], "caution": "Some of these results are doubtful; see the notes after them.", "values": {"host_band_gap_eV": 1.19, "stable_charges": null, "transition_levels": [{"charges": "+2/0", "above_valence_band_eV": 0.76, "below_conduction_band_eV": 0.43}], "formation_energy_with_fermi_level_at_valence_band_top_eV": {"+2": -0.11, "+1": 0.74, "0": 1.41}, "formation_energy_with_fermi_level_in_mid_gap_eV": 1.08, "growth_for_these_energies": {"favours_the_defect": "most", "chemical_potentials_from_elements_at_0_K_eV": {"Te": -0.49}, "in_equilibrium_with": ["the phases into which the crystal would decompose, in its place", "elemental Bi", "solid Bi₂Se₃ from the Materials Project"]}, "opposite_growth": {"chemical_potentials_from_elements_at_0_K_eV": {"Te": 0.0}, "in_equilibrium_with": ["the phases into which the crystal would decompose, in its place", "elemental Te"], "adds_to_formation_energy_eV": 0.49}, "capture_of_a_carrier": {"charge_before": 0, "captures": "hole", "zero_phonon_line_eV": 0.67, "relaxation_energy_eV": 0.31, "mean_phonon_energy_meV": 12, "huang_rhys_factor": 26.4, "classical_barrier_to_nonradiative_capture_eV": 0.1, "emission_peak_if_radiative_eV": 0.36, "emission_width_at_300_K_eV": 0.3}}, "structure": {"cell": {"a": 4.236, "c": 29.873}, "sites": [["Bi", "6c", 0, 0, 0.4043], ["Te", "3a", 0, 0, 0], ["Se", "6c", 0, 0, 0.2122]], "relaxed_in": "r²SCAN+rVV10", "starting_structure": "a calculated one from the Materials Project"}, "ground_state": {"method": "r²SCAN+rVV10", "program": "our DFT code", "energy_above_hull_meV_per_atom": 41, "magnetic_order": "none"}, "notes_on_the_results": {"notes": ["Aligned by the mean electrostatic potential, HSE06's valence-band top lies 0.18 eV below r²SCAN+rVV10's, and its conduction-band bottom 0.03 eV above r²SCAN+rVV10's, whose gap is 0.98 eV with the supercell's settings. These values leave out spin–orbit coupling, which narrows the ground state's gap by 0.92 eV. Unless it is said below, a deep level stays put while those edges move, so its depth changes by that edge's shift.", "The level (+2/0) takes more than one electron at once, but there the charge +1 lies 0.09 eV higher, so near that a negative U isn't shown.", "At a charge of +2, its 6 nearest Bi (at first 3.24 Å away) move about 0.1 Å outwards. At a charge of 0, its 6 nearest Bi (at first 3.24 Å away) move by up to 0.3 Å inwards.", "These energies put the crystal 41 meV per atom above its competing phases of other formulas, so it is taken as level with them, which narrows the chemical potentials' range or fixes them.", "At a charge of 0 the defect can capture a hole from the valence-band top, which frees 0.67 eV. The atoms then move, by 7.4 amu^½ Å in mass-weighted distance, and give 0.31 eV to phonons, so the emission peaks at 0.36 eV. Of that relaxation, 0.07 eV is the correction for the cell's size, mostly for the ions' polarisation beyond it. The motion and its forces are only those within the cell. By the forces that set off that motion, the phonons' mean energy is 12 meV, and so the Huang–Rhys factor is 26. That makes the band 0.14 eV wide at half its height in the cold, and 0.30 eV at 300 K. The two states' parabolas cross 0.10 eV up, which is the classical barrier to capture without light. Any error in HSE06's gap passes into these energies. This capture is at the level (+1/0), 0.67 eV above the valence-band top and 0.53 eV below the conduction-band bottom. That isn't among the levels above, since the state at a charge of +1 misses being stable by 0.09 eV where it comes nearest. In that state, with one unpaired electron, its 6 nearest Bi (at first 3.24 Å away) move about 0.05 Å inwards. Stiff modes rule the phonons' mean energy, so the Huang–Rhys factor is a lower bound. In our tests in GaN, this method's emission peaks were 0.15 to 0.9 eV too low.", "No run was made at a negative charge, since the search stops where PBEsol shows no level of the defect's own for more electrons, so such a state isn't ruled out.", "A separate search, for the crystal's doping limits, found this defect lower, with a formation energy at the valence-band top of 2.44 eV at a charge of −1, 3.04 eV at −2 and 4.47 eV at −3. So which charges are stable isn't settled, nor is any level or energy that this undercuts. With the Fermi level at the valence-band top, Se on Te's site and a distant vacancy of Se together cost 0.7 eV less, so there this vacancy may turn into such a pair.", "These numbers aren't settled, and are only for information. The charges that came out stable are +2 and 0.", "With the Fermi level less than 0.06 eV above the valence-band top its energy is below zero, so it would form until it had pushed the Fermi level back.", "The remaining notes are on the crystal's structure and ground state.", "Another structure of this formula, one from the Materials Project in space group R3m, lies 40 meV per atom below the crystal."]}, "run_times": {"this_property": ["Our DFT code, r²SCAN single point, 2 runs (5 atoms): 6 s (81 k-points) and 6 s (338 k-points) on 4 vCPUs (Intel Xeon).", "Our DFT code, r²SCAN single point with band energies, 4 runs (5 atoms): from 5 s (121 k-points, bands at 4 k-points) to 8 s (81 k-points, bands at 59 k-points) on 4 vCPUs, summing to 26 s.", "Our DFT code, HSE06 single point with band energies (5 atoms, 100 k-points, bands at 7 k-points): 65 s on 16 vCPUs (AMD EPYC).", "Our DFT code, r²SCAN DFPT Γ-point phonons, permittivity and Born charges with their ground state (5 atoms, 200 k-points, 1,350-point k-mesh for the density and further k-points of its own for the field's response): 44 s on 16 vCPUs (AMD EPYC).", "pydefect, finite-size charge corrections, 8 runs: 2 to 3 s each on 4 vCPUs (AMD EPYC), summing to 18 s.", "Its runs, timed or not, include those on the perfect crystal, and any on an element, but not those behind its hull of competing phases."]}}